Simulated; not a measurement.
{"formula": "CsEuCl3", "space_group": "Pm-3m", "property": "surface energy and band edges", "of": {"face": "(2 1 0)", "termination": "half a plane of CsCl, with EuCl2 at 1.25 Å beneath it as cut"}, "method": {"name": "r²SCAN+rVV10 on a slab", "program": "dft"}, "notes": ["The cut leaves half of one plane on each side, and a face that ends in a whole plane can have very different values.", "The cut breaks 14.4 Cs–Cl (3.95 Å) and 4.3 Eu–Cl (2.79 Å) bonds per nm², for the two new faces together.", "The slab is bare and stoichiometric. A learned potential (PET-OMat) chose its cut and starting positions, from which r²SCAN+rVV10 relaxed it, with its middle held.", "The remaining notes are on the crystal's structure and ground state.", "A real form can lie above another if it is made at high pressure or temperature. DFT can also misrank two forms, as r²SCAN puts rutile above anatase, and hcp Co above bcc.", "r²SCAN can make the volume of a compound of divalent Eu 5% too small.", "r²SCAN puts europium's filled 4f states too high, so the real gap may be much wider than r²SCAN's.", "r²SCAN+rVV10 can choose the wrong magnetic order, or give one to a crystal that really has none."], "caution": "Some of these results are doubtful; see the notes after them.", "values": {"surface_energy_J_per_m2": null, "ionisation_energy_eV": null, "electron_affinity_eV": null}, "structure": {"cell": {"a": 5.58}, "sites": [["Cs", "1a", 0, 0, 0], ["Eu", "1b", 0.5, 0.5, 0.5], ["Cl", "3c", 0, 0.5, 0.5]], "relaxed_in": "r²SCAN+rVV10", "starting_structure": "a calculated one from the Materials Project", "slab": {"atoms": 80, "thickness_A": 20.0, "surface_cell": {"a": 11.16, "b": 12.48, "gamma": 90.0}}}, "ground_state": {"method": "r²SCAN+rVV10", "program": "dft", "energy_above_hull_meV_per_atom": 17, "magnetic_order": "ferromagnetic"}, "notes_on_the_results": {"notes": ["More than 3.5 Å below the face, neighbouring atoms move 1.0 Å against each other as the slab relaxes, so it may no longer be a piece of this crystal. So its figures are unreliable, and none is given as a value.", "The remaining notes are on the crystal's structure and ground state.", "Another structure of this formula, one from the Materials Project in space group Pnma, lies 13 meV per atom below the crystal."], "on_the_method": {"known_error": "None applies, since it gives no value."}}, "run_times": {"this_property": ["The learned potential PET-OMat, first guess at the structure, which DFT may not use (5 atoms): 9 s on 4 vCPUs (AMD EPYC).", "The learned potential PET-OMat, screening and relaxations of candidate slabs, 3 runs (at most 96 atoms): from 51 s (1 face) to 2.4 min (7 faces) on 16 vCPUs (AMD EPYC), summing to 4.3 min.", "r²SCAN+rVV10 single point, 15 runs (spin-polarised): from 11 s (20 atoms, 16 k-points, cell with vacuum) to 5.3 min (40 atoms, 50 k-points, cell with vacuum) on 16 vCPUs (AMD EPYC), summing to 23 min.", "r²SCAN+rVV10 single point, 8 runs (spin-polarised): from 11 s (5 atoms, 80 k-points) to 97 s (5 atoms, 1,300 k-points) on 4 vCPUs (AMD EPYC), summing to 4.2 min.", "r²SCAN+rVV10 relaxation in a fixed cell, 10 runs (spin-polarised, cell with vacuum): from 21 s (15 atoms, 9 k-points, 5 steps) to 8.4 min (80 atoms, 4 k-points, 11 steps) on 16 vCPUs (AMD EPYC), summing to 20 min.", "r²SCAN+rVV10 single point with band energies, 4 runs (spin-polarised, cell with vacuum): from 42 s (20 atoms, 36 k-points, bands at 17 k-points) to 9.7 min (80 atoms, 9 k-points, bands at 12 k-points) on 16 vCPUs (AMD EPYC), summing to 17 min.", "r²SCAN+rVV10 single point with band energies (5 atoms, 54 k-points, bands at 1 k-point, spin-polarised): 9 s on 4 vCPUs (AMD EPYC).", "HSE06 single point, 2 runs (spin-polarised): 12 s (5 atoms, 54 k-points) and 61 s (15 atoms, 9 k-points, cell with vacuum) on 16 vCPUs (AMD EPYC).", "Together these used 18 vCPU-hours.", "These runs were for 6 cuts of its faces together."]}}